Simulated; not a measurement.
{"formula": "BaMgGa3", "space_group": "Cmcm", "property": "electric field gradients and quadrupole couplings", "method": {"name": "r²SCAN", "program": "dft", "known_error": "In our tests on 74 crystals, 83 quadrupole couplings of various elements lay typically 10% from the measured ones, and within 25% four times in five, though small ones can be far off."}, "notes": ["The gradients are for atoms at rest. Vzz is the tensor's principal value of largest size. A coupling is the size of eQVzz/h, for the isotope's tabulated quadrupole moment Q (Stone, IAEA, INDC(NDS)-0833, 2021). A site's number counts its element's sites in the structure's order."], "caution": "Some of these results are doubtful; see the notes after them.", "values": {"sites": {"Ba": {"Vzz_1e21_V_per_m2": 3.8, "asymmetry": 0.9, "isotope": "137Ba", "quadrupole_coupling_size_MHz": 21.7, "highest_NQR_line_MHz": 12.2}, "Mg": {"Vzz_1e21_V_per_m2": -1.62, "asymmetry": 0.65, "isotope": "25Mg", "quadrupole_coupling_size_MHz": 7.81, "highest_NQR_line_MHz": 2.19}, "Ga1": {"Vzz_1e21_V_per_m2": -4.1, "asymmetry": 0.13, "Vzz_axis": "along c", "isotope": "69Ga", "quadrupole_coupling_size_MHz": 16.9, "highest_NQR_line_MHz": 8.5}, "Ga2": {"Vzz_1e21_V_per_m2": -4.09, "asymmetry": 0.67, "Vzz_axis": "along c", "isotope": "69Ga", "quadrupole_coupling_size_MHz": 16.9, "highest_NQR_line_MHz": 9.07}, "Ga3": {"Vzz_1e21_V_per_m2": 8.21, "asymmetry": 0.33, "Vzz_axis": "along a", "isotope": "69Ga", "quadrupole_coupling_size_MHz": 33.9, "highest_NQR_line_MHz": 17.3}}}, "structure": {"cell": {"a": 4.708, "b": 24.98, "c": 4.336}, "sites": [["Ba", "4c", 0, 0.0799, 0.25], ["Mg", "4c", 0, 0.7933, 0.25], ["Ga", "4c", 0, 0.3676, 0.25], ["Ga", "4c", 0, 0.4749, 0.25], ["Ga", "4c", 0, 0.6844, 0.25]], "relaxed_in": "r²SCAN", "starting_structure": "a calculated one from the Alexandria database"}, "ground_state": {"method": "r²SCAN", "program": "dft", "energy_above_hull_meV_per_atom": 92, "magnetic_order": "none"}, "notes_on_the_results": {"notes": ["By Löwdin's projections, Ga1's p orbital along the axis of Vzz holds 0.77 electrons, and the two across it 0.83 each on average; Ga2's p orbital along the axis of Vzz holds 0.75 electrons, and the two across it 0.72 each on average; Ga3's p orbital along the axis of Vzz holds 0.83 electrons, and the two across it 0.92 each on average. These counts move charge from anions to cations, so they compare only between sites with like neighbours, and to about 0.03 electron. In our tests an imbalance of under 0.2 electron followed the gradient poorly.", "At Ba and Mg, a coarser mesh of k-points may change the gradient by up to a quarter, or by 0.04 × 10²¹ V/m² where it is small.", "Where the asymmetry is near 1, Vzz's sign and axis say little.", "The remaining notes are on the crystal's structure and ground state.", "The crystal lies 92 meV per atom above another structure of this formula, one built by analogy with a form of BaMgIn₃, in space group I-4m2."]}, "run_times": {"this_property": ["r²SCAN single point with electric field gradients, 2 runs (10 atoms): 12 s (1,728 k-points) and 23 s (720 k-points) on 16 vCPUs.", "r²SCAN single point (10 atoms, 336 k-points): 51 s on 4 vCPUs (Intel Xeon).", "Together these used 13 vCPU-minutes."]}}